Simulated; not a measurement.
{"formula": "NbO(AsO4)", "space_group": "P4/n", "property": "refractive index and optical absorption", "method": {"name": "r²SCAN by independent particles, moved to HSE06's gap, without excitons, local fields, phonons or spin–orbit coupling", "program": "dft", "known_error": "In our tests on 54 crystals with direct gaps over 1.2 eV, it missed the refractive index measured below the gap by 3% on average, while Abbe numbers were about a quarter too high, and absorption near the edge was often only half the measured."}, "notes": ["The onsets share the error of HSE06's gap. In our tests on 35 oxides of early transition metals to which it gave over 4 eV, HSE06's gap was always wider than the measured one, mostly an edge of absorption, by 1.0 eV on average.", "Coordinates of k are in the reciprocal axes of the conventional cell.", "The remaining notes are on the crystal's structure and ground state.", "In a wide-gap oxide of Ti, V, Nb, Ta, Mo or W, the gap in r²SCAN is typically 0 to 15% below the measured edge of absorption, by our tests."], "structure": {"origin_choice": 2, "cell": {"a": 6.569, "c": 4.083}, "sites": [["Nb", "2c", 0.25, 0.25, 0.2932], ["As", "2a", 0.25, 0.75, 0], ["O", "2c", 0.25, 0.25, 0.7257], ["O", "8g", 0.0464, 0.6974, 0.7675]], "relaxed_in": "r²SCAN", "starting_structure": "a calculated one, made by putting other elements into a structure from the Materials Project or the Crystallography Open Database and relaxing it with the learned potential PET-OMat"}, "values": {"refractive_index_at_long_wavelengths": 1.98, "electronic_permittivity": 3.91, "refractive_index_at_589_nm": 2.02, "refractive_index_at_589_nm_by_polarisation": {"across c": 1.99, "along c": 2.08}, "birefringence_at_long_wavelengths": 0.079, "birefringence_at_589_nm": 0.084, "abbe_number": 33, "onset_of_direct_absorption_at_1_per_μm_eV": 5.33, "onset_above_band_gap_eV": 0.49, "onset_of_direct_absorption_at_10_per_μm_eV": 5.73, "direct_absorption_at_589_nm_per_μm": 0, "efficiency_of_an_ideal_solar_cell_0.5_μm_thick_by_direct_absorption_percent": 0.0}, "ground_state": {"method": "r²SCAN", "program": "dft", "energy_above_hull_meV_per_atom": 0, "magnetic_order": "none"}, "notes_on_the_results": {"notes": ["Every transition is moved up by 1.19 eV, which makes the least direct gap 5.06 eV, as in HSE06. The band gap in HSE06 is 4.84 eV, and without phonons nothing is absorbed between the two.", "The transition across r²SCAN's least direct gap, at a point near k = (0, 0, 0.44), is weak: its Kane energy 2|p|²/m is 0.06 eV, as a mean over polarisations (0.10 across c and 0.00 along c). That is summed over the 2 transitions within about 0.03 eV of the lowest. The first transition at that point whose mean Kane energy is 1 eV or more lies 1.35 eV higher.", "Some polarisation reaches 1 per μm at 5.25 eV, and at 5.41 eV all of them do, a spread of 0.16 eV. By axis, it is first reached at 5.25 eV across c and 5.41 eV along c.", "Up to 12 eV, the mean ε₂, smoothed, has peaks of 8.7 at 6.8 eV and 3.5 at 9.1 eV."]}, "run_times": {"this_property": ["HSE06 single point with band energies (14 atoms, 45 k-points, bands at 5 k-points): 17 s on 16 vCPUs (AMD EPYC).", "r²SCAN single point with independent-particle optics, 2 runs (14 atoms, 90 k-points): 9 s (1 k-point for the optics, 34 empty bands) and 2.6 min (50 empty bands) on 4 vCPUs (AMD EPYC).", "Together these used 16 vCPU-minutes."]}}